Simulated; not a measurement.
{"formula": "Ag3SbS3", "space_group": "R3c", "property": "shifts of the vibrations at Γ with pressure", "method": {"name": "harmonic modes at Γ, from force constants by displacements in r²SCAN+rVV10, in cells with 2% less and more volume, with the shape and atoms relaxed", "program": "The DFT code, with our own scripts for the modes and their slopes", "known_error": "In our tests on 14 insulators without moments, half of 62 measured slopes, all under 10 cm⁻¹ per GPa, were met within 0.4, and nine in ten within 1.1."}, "notes": ["A Grüneisen parameter is −d ln ν/d ln V, and a slope is that times the frequency over the bulk modulus, both at zero pressure and 0 K.", "Under 50 cm⁻¹ neither a Grüneisen parameter nor a slope counts as a value, since a small error in the forces can change them much.", "In our tests, two codes' Grüneisen parameters differed by up to 0.15 for lines above 170 cm⁻¹, and mostly by up to 0.4 for those from 90 to 150, and none under 90 was compared. For a line near 90 cm⁻¹ that pressure softens fast, they were −5.9 and −4.4.", "Polar modes are taken at their transverse frequencies.", "Wavevectors q are in the reciprocal axes of the conventional cell.", "The values leave out spin–orbit coupling.", "The remaining notes are on the crystal's structure and ground state.", "A real form can lie above another if it is made at high pressure or temperature. DFT can also misrank two forms, as r²SCAN puts rutile above anatase, and hcp Co above bcc.", "r²SCAN+rVV10 puts Cu's and Ag's filled d levels too high, so such a compound's gap is typically 0.6 to 1.1 eV too narrow, and can close."], "caution": "Some of these results are doubtful; see the notes after them.", "values": {"highest_mode_slope_cm-1_per_GPa": 0.3, "highest_mode_gruneisen_parameter": 0.03, "least_gruneisen_parameter_of_modes_from_50_cm-1": -0.02, "modes": [{"frequency_cm-1": 15, "symmetry": "E", "allowed_in": "Raman and infrared", "gruneisen_parameter": null, "slope_cm-1_per_GPa": null, "kinetic_energy_and_motion": "Ag 87%"}, {"frequency_cm-1": 22, "symmetry": "A2", "allowed_in": "neither Raman nor infrared", "gruneisen_parameter": null, "slope_cm-1_per_GPa": null, "kinetic_energy_and_motion": "Ag 98%"}, {"frequency_cm-1": 32, "symmetry": "E", "allowed_in": "Raman and infrared", "gruneisen_parameter": null, "slope_cm-1_per_GPa": null, "kinetic_energy_and_motion": "Ag 98%"}, {"frequency_cm-1": 32, "symmetry": "A1", "allowed_in": "Raman and infrared", "gruneisen_parameter": null, "slope_cm-1_per_GPa": null, "kinetic_energy_and_motion": "Ag 92%"}, {"frequency_cm-1": 42, "symmetry": "E", "allowed_in": "Raman and infrared", "gruneisen_parameter": null, "slope_cm-1_per_GPa": null, "kinetic_energy_and_motion": "Ag 81%"}, {"frequency_cm-1": 44, "symmetry": "A2", "allowed_in": "neither Raman nor infrared", "gruneisen_parameter": null, "slope_cm-1_per_GPa": null, "kinetic_energy_and_motion": "Ag 92%"}, {"frequency_cm-1": 45, "symmetry": "A1", "allowed_in": "Raman and infrared", "gruneisen_parameter": null, "slope_cm-1_per_GPa": null, "kinetic_energy_and_motion": "Ag 85%"}, {"frequency_cm-1": 46, "symmetry": "E", "allowed_in": "Raman and infrared", "gruneisen_parameter": null, "slope_cm-1_per_GPa": null, "kinetic_energy_and_motion": "Ag 84%"}, {"frequency_cm-1": 58, "symmetry": "A2", "allowed_in": "neither Raman nor infrared", "gruneisen_parameter": 1.8, "slope_cm-1_per_GPa": 2.9, "kinetic_energy_and_motion": "Ag 52%, Sb 25%, S 23%"}, {"frequency_cm-1": 65, "symmetry": "E", "allowed_in": "Raman and infrared", "gruneisen_parameter": 1.3, "slope_cm-1_per_GPa": 2.3, "kinetic_energy_and_motion": "Ag 58%, Sb 27%"}, {"frequency_cm-1": 89, "symmetry": "E", "allowed_in": "Raman and infrared", "gruneisen_parameter": 0.3, "slope_cm-1_per_GPa": 0.8, "kinetic_energy_and_motion": "Ag 42%, Sb 36%, S 22%"}, {"frequency_cm-1": 103, "symmetry": "E", "allowed_in": "Raman and infrared", "gruneisen_parameter": 0.3, "slope_cm-1_per_GPa": 0.9, "kinetic_energy_and_motion": "Sb 53%, Ag 27%, S 20%"}, {"frequency_cm-1": 115, "symmetry": "A1", "allowed_in": "Raman and infrared", "gruneisen_parameter": 0.2, "slope_cm-1_per_GPa": 0.8, "kinetic_energy_and_motion": "Sb 51%, Ag 36%"}, {"frequency_cm-1": 125, "symmetry": "A2", "allowed_in": "neither Raman nor infrared", "gruneisen_parameter": 0.4, "slope_cm-1_per_GPa": 1.4, "kinetic_energy_and_motion": "Sb 55%, Ag 34%"}, {"frequency_cm-1": 193, "symmetry": "A1", "allowed_in": "Raman and infrared", "gruneisen_parameter": 0.49, "slope_cm-1_per_GPa": 2.6, "kinetic_energy_and_motion": "S 96%; stretches Ag–S"}, {"frequency_cm-1": 231, "symmetry": "E", "allowed_in": "Raman and infrared", "gruneisen_parameter": 0.36, "slope_cm-1_per_GPa": 2.3, "kinetic_energy_and_motion": "S 95%; stretches Ag–S"}, {"frequency_cm-1": 235, "symmetry": "E", "allowed_in": "Raman and infrared", "gruneisen_parameter": 0.36, "slope_cm-1_per_GPa": 2.4, "kinetic_energy_and_motion": "S 90%; stretches Ag–S"}, {"frequency_cm-1": 242, "symmetry": "A2", "allowed_in": "neither Raman nor infrared", "gruneisen_parameter": 0.77, "slope_cm-1_per_GPa": 5.2, "kinetic_energy_and_motion": "S 97%; stretches Ag–S"}, {"frequency_cm-1": 248, "symmetry": "E", "allowed_in": "Raman and infrared", "gruneisen_parameter": 0.6, "slope_cm-1_per_GPa": 4.2, "kinetic_energy_and_motion": "S 70%, Ag 17%; stretches Ag–S"}, {"frequency_cm-1": 270, "symmetry": "A2", "allowed_in": "neither Raman nor infrared", "gruneisen_parameter": 0.51, "slope_cm-1_per_GPa": 3.9, "kinetic_energy_and_motion": "S 79%, Ag 21%; stretches Ag–S"}, {"frequency_cm-1": 271, "symmetry": "A1", "allowed_in": "Raman and infrared", "gruneisen_parameter": 0.35, "slope_cm-1_per_GPa": 2.7, "kinetic_energy_and_motion": "S 73%, Ag 25%; stretches Ag–S"}, {"frequency_cm-1": 275, "symmetry": "E", "allowed_in": "Raman and infrared", "gruneisen_parameter": 0.63, "slope_cm-1_per_GPa": 4.9, "kinetic_energy_and_motion": "S 78%, Ag 21%; stretches Ag–S"}, {"frequency_cm-1": 299, "symmetry": "E", "allowed_in": "Raman and infrared", "gruneisen_parameter": 0.17, "slope_cm-1_per_GPa": 1.5, "kinetic_energy_and_motion": "S 84%; stretches Sb–S"}, {"frequency_cm-1": 315, "symmetry": "A1", "allowed_in": "Raman and infrared", "gruneisen_parameter": -0.02, "slope_cm-1_per_GPa": -0.2, "kinetic_energy_and_motion": "S 90%; stretches Sb–S"}, {"frequency_cm-1": 318, "symmetry": "E", "allowed_in": "Raman and infrared", "gruneisen_parameter": 0.31, "slope_cm-1_per_GPa": 2.7, "kinetic_energy_and_motion": "S 84%; stretches Ag–S and Sb–S"}, {"frequency_cm-1": 333, "symmetry": "A2", "allowed_in": "neither Raman nor infrared", "gruneisen_parameter": 0.03, "slope_cm-1_per_GPa": 0.3, "kinetic_energy_and_motion": "S 86%; stretches Sb–S"}], "bulk_modulus_GPa": 36, "percent_change_of_axes_for_1_percent_of_volume": {"a": 0.2, "c": 0.6}}, "structure": {"cell": {"a": 10.848, "c": 9.029}, "sites": [["Ag", "18b", 0.0858, 0.3784, 0], ["Sb", "6a", 0, 0, 0.5259], ["S", "18b", 0.1004, 0.2253, 0.6674]], "relaxed_in": "r²SCAN+rVV10", "starting_structure": "a calculated one from the Materials Project"}, "measured": ["The measured highest infrared-active phonon that isn't an LO mode is 322 cm⁻¹, seen as a shoulder, at liquid-nitrogen temperature, by infrared spectroscopy, on a powder in a CsI pellet (Soptrajanov et al., Neues Jahrbuch für Mineralogie, Abhandlungen, 1993).", "A measured frequency includes anharmonicity, which a harmonic one leaves out, and a mode that the measurement doesn't see can lie higher."], "ground_state": {"method": "r²SCAN+rVV10", "program": "dft", "energy_above_hull_meV_per_atom": 15, "magnetic_order": "none"}, "notes_on_the_results": {"notes": ["The lowest frequency is too near zero to tell whether the crystal would distort, since for such a vibration a real one under 20 cm⁻¹ can't be told from an imaginary one.", "Its harmonic spectrum, by frozen waves, has a mode of 15i cm⁻¹ at q = (1/3, 1/3, 0), so the crystal may distort at 0 K, and all of this is for the undistorted structure.", "The remaining notes are on the crystal's structure and ground state.", "The crystal's relaxation moved far from the starting structure.", "The crystal lies 15 meV per atom above another structure of this formula, a measured one (COD 9009268) in space group P2_1/c."]}, "run_times": {"this_property": ["r²SCAN+rVV10 relaxation in a fixed cell, 5 runs (14 atoms, 144 k-points): from 13 s (1 step) to 30 s (5 steps) on 16 vCPUs (AMD EPYC), summing to 1.9 min.", "r²SCAN+rVV10 finite-difference Γ-point phonons with their ground state, 3 runs (14 atoms, 54 k-points): 51 to 61 s each on 16 vCPUs (AMD EPYC), summing to 2.7 min.", "Together these used 73 vCPU-minutes."]}}